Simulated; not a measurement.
{"material": "amorphous SiO₂", "defect": "Re in place of Si", "method": "These results are calculated by density functional theory, in the hybrid HSE06 unless a key names another functional. The film is modelled by 6 periodic cells, with no surface, which were chosen from 12 for a low energy, a wide gap and few dangling bonds. First the learned potential PET-MAD-S 1.6 quenched them from the melt at about 80 K/ps, with springs to keep hot anions from pairing. r²SCAN then aged each by keeping whichever of over 100 local disturbances lowered it, and r²SCAN+rVV10 relaxed it to zero stress. Plain r²SCAN then relaxed its atoms once more. Each site is a random Si atom of a cell. The film only relaxes about the defect, and isn't melted or annealed with it, so an impurity that was there during growth may be bonded otherwise. Our plane-wave PAW DFT code relaxed each charge at fixed volume and spin, first in r²SCAN (500 eV) from distorted starts and from the neighbouring charges' structures, and then in HSE06 (450 eV) from the best of those, at the k-point (¼, ¼, ¼), with Γ too for the band edges. Spin–orbit coupling and zero-point motion are left out. Charged cells have Kumagai and Oba's correction, and vertical levels that of Gake et al., both in our own code, with the film's dielectric constants from perturbation theory in r²SCAN, at Γ in one to three of its cells.", "known_error": "In our tests, mostly on vacancies, H and main-group guests in oxides and nitrides, a site's thermodynamic level in HSE06 moved by 0.05 eV in VASP at the same structures (root mean square), by 0.2 in a cell four times as large, and by 0.2 with 60% more starts, which moved a mean of six sites by 0.1. Most hardly moved, and a few by 1 eV or more. Those starts moved HSE06's vertical levels by 0.4 eV, and formation energies in both HSE06 and r²SCAN by 0.2, apart from two sites in Si₃N₄. Where we compared them, HSE06's gaps of such cells lay from about 1.5 eV under measured ones (SiO₂ and AlN) to about 1 over (Nb₂O₅), so whether a level near an edge is in a real film's gap isn't settled.", "check_against_measurements": "In HSE06, eleven vertical levels in amorphous oxides were 0.9 eV from measured absorption, photoemission and detrapping energies (root mean square), which misses our bar of 0.6, though an absorption also has the attraction that these leave out. The error in a change was 1.2 eV, against 2.1 for predicting none. HSE06's thermodynamic levels in two silicate glasses failed against redox potentials in melts: under 80% of pairs were in order, and changes were worse than predicting none. A melt compensates each charge and these cells don't, and the errors follow the defect's charge, by about 1 eV for each unit.", "warnings": ["Some of these results are doubtful; see the notes after them."], "definitions": "A level is the Fermi level at which two relaxed charges are equal in energy, whatever barrier lies between them. A vertical level keeps the atoms of its first charge, and has no attraction between electron and hole. Each method's edges are its own highest filled and lowest empty levels of the same cell with nothing added. They can be tail states, and they and the film's own traps can lie on the miscoordinated atoms that a fast quench leaves. U is the level at which a charge gains an electron less that at which it loses one. It is given only at sites where every carrier is on or beside the defect, and the spin on the Re changes in both steps with no bond between anions made or broken, so its mean needn't be the difference of the mean levels. A carrier counts as spread if under about half of it lies in a sphere of 15 atoms' volume. So small a cell can't hold a shallow, hydrogen-like state. A state with no unpaired electron is spin-restricted. Each method has its own state of each charge, which is the lowest that it found, except that one with a spread carrier has to be 0.7 eV lower to count, and one with a carrier trapped elsewhere 0.5 eV. Charges that weren't tried can be lower, as the film itself can trap further carriers. A bond is any contact within 0.45 Å of the covalent radii's sum that no third atom bridges at over 80°. Formation energies have the Fermi level at the method's own valence edge, and exchange atoms with hcp Re and Si. They leave out what the glass itself gained, where undoing the defect shows a gain. If the Re held all the change, its formal valence would be the charge plus 4. An atom's spin or share is that in its Voronoi cell.", "charges_tried": ["+2", "+1", "0", "−1"], "charges_left_out_as_too_large_for_the_cell": ["+3"], "site": "4 of 6", "place_angstrom": [2.95, 5.78, 7.85], "bonds_of_the_Si_that_was_there_in_r2scan": "O at 1.61, O at 1.61, O at 1.62, O at 1.64 Å", "the_host_cells_atoms_by_number_of_bonds_in_r2scan": {"O": {"2": 72}, "Si": {"4": 36}}, "structure_before_relaxing_made_from_the_r2scan_host": {"lattice_angstrom": [[11.41, 0.223, 0.147], [0.223, 12.046, -0.093], [0.147, -0.094, 12.041]], "positions_angstrom": {"O1": [6.45, 6.72, 9.76], "O2": [2.23, 5.91, 9.3], "O3": [4.02, 2.93, 5.45], "O4": [10.4, 8.56, 7.47], "O5": [5.74, 7.65, 3.22], "O6": [7.11, 5.96, 4.76], "O7": [0.32, 7.21, 5.34], "O8": [8.82, 6.35, 10.98], "O9": [1.37, 2.46, 5.57], "O10": [2.19, 7.84, 0.59], "O11": [10.82, 7.59, 9.81], "O12": [8.54, 3.82, 3.38], "O13": [9.56, 9.75, 0.67], "O14": [0.62, 6.13, 2.06], "O15": [2.11, 3.49, 10.1], "O16": [2.99, 0.72, 0.73], "O17": [9.32, 1.79, 11.4], "O18": [7.53, 3.39, 10.34], "O19": [2.1, 5.39, -0.1], "O20": [8.38, 8.29, 9.2], "O21": [4.98, 0.57, 4.84], "O22": [0.73, 9.84, 1.33], "O23": [10.17, 10.09, 9.67], "O24": [11.16, 5.97, 7.54], "O25": [3.62, 11.52, 2.97], "O26": [10.0, 3.88, 6.52], "O27": [7.49, 8.54, 4.92], "O28": [10.43, 8.42, 2.69], "O29": [8.2, 3.86, 0.78], "O30": [3.13, 5.92, 2.19], "O31": [2.86, -0.24, 10.22], "O32": [2.95, 11.1, 7.57], "O33": [11.42, 5.29, 10.76], "O34": [10.65, 7.32, 0.34], "O35": [8.27, 2.16, 5.46], "O36": [7.47, 8.48, 11.68], "O37": [3.11, 10.21, 0.08], "O38": [9.35, 5.94, 2.15], "O39": [6.85, 1.59, 12.06], "O40": [8.44, 2.44, 8.03], "O41": [0.8, 11.22, 8.96], "O42": [5.89, 10.27, 3.75], "O43": [2.76, 7.3, 4.4], "O44": [5.35, 11.64, 11.32], "O45": [9.19, 6.81, 5.99], "O46": [11.1, 11.71, 11.49], "O47": [2.26, 4.69, 4.49], "O48": [6.73, 4.58, 8.16], "O49": [2.59, 4.38, 7.09], "O50": [1.54, 11.88, 5.49], "O51": [7.61, 9.15, 2.22], "O52": [5.39, 0.44, 1.81], "O53": [3.8, 2.08, 2.99], "O54": [6.28, 2.6, 3.87], "O55": [11.81, 1.99, 10.95], "O56": [10.29, 11.2, 2.79], "O57": [11.46, 3.49, 8.66], "O58": [3.84, 10.42, 5.31], "O59": [6.74, 5.4, 2.25], "O60": [1.11, 9.35, 10.81], "O61": [11.14, 1.33, 4.03], "O62": [2.44, 7.03, 6.97], "O63": [10.72, 1.42, 1.46], "O64": [1.68, 9.3, 5.96], "O65": [4.7, 5.42, 4.09], "O66": [1.8, 1.4, 8.53], "O67": [9.22, 4.8, 8.84], "O68": [4.54, 5.96, 8.07], "O69": [8.6, 1.27, 3.06], "O70": [7.46, 11.13, 0.4], "O71": [6.77, 7.05, 7.12], "O72": [10.57, 1.37, 6.57], "Si73": [7.89, 2.45, 3.93], "Si74": [8.23, 4.77, 2.11], "Si75": [3.82, 0.72, 2.11], "Si76": [6.12, 0.23, 0.39], "Si77": [1.97, 6.35, 1.17], "Si78": [8.0, 2.65, 11.69], "Si79": [3.76, 11.54, 11.54], "Si80": [0.41, 1.15, 5.37], "Si81": [2.25, 11.88, 8.77], "Si82": [7.95, 3.77, 8.85], "Si83": [1.83, 7.72, 5.65], "Si84": [2.46, 10.69, 6.08], "Si85": [10.61, 7.2, 6.61], "Si86": [1.05, 2.46, 9.49], "Si87": [10.56, 6.99, 1.92], "Si88": [4.66, 11.19, 4.19], "Si89": [10.52, 4.55, 7.9], "Si90": [2.54, 3.59, 5.66], "Si91": [7.95, 9.63, 0.71], "Si92": [9.93, 8.66, 9.0], "Si93": [10.43, 6.55, 10.97], "Si94": [10.15, 0.79, 2.86], "Si95": [11.5, 10.68, 10.33], "Si96": [10.6, 9.87, 1.92], "Si97": [6.05, 6.09, 3.54], "Si98": [10.74, 1.23, 11.89], "Si99": [1.75, 9.32, 0.18], "Si100": [3.17, 5.84, 3.8], "Si101": [6.7, 8.92, 3.54], "Si102": [7.73, 7.46, 10.43], "Si103": [1.66, 4.98, 10.49], "Si104": [4.8, 2.09, 4.31], "Si105": [9.32, 2.41, 6.65], "Si106": [7.63, 7.13, 5.74], "Si107": [6.13, 6.09, 8.27], "Re108": [2.95, 5.78, 7.85]}}, "gap_in_hse06_ev": 7.47, "gap_in_r2scan_ev": 6.37, "levels": [{"charges": "+2/+1", "above_valence_edge_in_hse06_ev": 1.29, "below_conduction_edge_in_hse06_ev": 6.18, "above_valence_edge_in_r2scan_ev": 0.66}, {"charges": "+1/0", "above_valence_edge_in_hse06_ev": 3.77, "below_conduction_edge_in_hse06_ev": 3.7, "above_valence_edge_in_r2scan_ev": 3.0}, {"charges": "0/−1", "above_valence_edge_in_hse06_ev": 5.71, "below_conduction_edge_in_hse06_ev": 1.77, "above_valence_edge_in_r2scan_ev": 4.94}], "vertical_levels": [{"from_charge": "+2", "to_charge": "+1", "above_valence_edge_in_hse06_ev": 2.52, "below_conduction_edge_in_hse06_ev": 4.95}, {"from_charge": "+1", "to_charge": "+2", "above_valence_edge_in_hse06_ev": -0.06, "below_conduction_edge_in_hse06_ev": 7.54, "notes_on_hse06": ["Here it lies within the valence band."]}, {"from_charge": "+1", "to_charge": "0", "above_valence_edge_in_hse06_ev": 5.12, "below_conduction_edge_in_hse06_ev": 2.35}, {"from_charge": "0", "to_charge": "+1", "above_valence_edge_in_hse06_ev": 2.43, "below_conduction_edge_in_hse06_ev": 5.05}, {"from_charge": "0", "to_charge": "−1", "above_valence_edge_in_hse06_ev": 7.22, "below_conduction_edge_in_hse06_ev": 0.26}, {"from_charge": "−1", "to_charge": "0", "above_valence_edge_in_hse06_ev": 3.93, "below_conduction_edge_in_hse06_ev": 3.54}], "u_by_charge_in_hse06_ev": {"+1": 2.48, "0": 1.94}, "states_in_hse06": [{"charge": "+2", "unpaired_electrons": 1, "carriers": "on or beside the defect", "lowest_of_the_charges_tried_at_fermi_levels": "below 1.29 eV", "formation_energy_in_r2scan_ev": 3.7, "correction_included_in_hse06_ev": 1.93, "bonds_of_the_added_Re": "O at 1.76, O at 1.77, O at 1.78, O at 1.78 Å", "atoms_with_most_spin": [{"atom": "Re108", "spin": 0.65}, {"atom": "O62", "spin": 0.13, "from_the_added_atom_angstrom": 1.8, "bonds": "Si at 1.72, Re at 1.77 Å"}, {"atom": "O68", "spin": 0.13, "from_the_added_atom_angstrom": 1.8, "bonds": "Si at 1.71, Re at 1.78 Å"}], "unpaired_electrons_tried_in_either_method": [1, 3], "starts": {"HSE06": 1, "r²SCAN": 9}, "largest_force_ev_per_angstrom": 0.013, "relaxed_positions_of_atoms_that_moved_over_0.15_angstrom": {"O2": [2.06, 6.19, 9.59], "O10": [2.14, 7.76, 0.42], "O15": [2.11, 3.75, 9.86], "O17": [9.45, 1.96, 11.33], "O19": [1.98, 5.24, 0.06], "O33": [11.29, 5.25, 10.81], "O45": [9.14, 6.73, 6.18], "O49": [2.51, 4.3, 6.97], "O55": [11.97, 2.14, 11.01], "O66": [1.96, 1.47, 8.58], "O68": [4.51, 5.83, 8.29], "Si90": [2.51, 3.47, 5.42], "Si103": [1.48, 4.99, 10.68], "Re108": [2.75, 5.69, 8.03]}}, {"charge": "+1", "unpaired_electrons": 2, "carriers": "on or beside the defect", "lowest_of_the_charges_tried_at_fermi_levels": "above 1.29 eV and below 3.77 eV", "formation_energy_in_r2scan_ev": 4.36, "correction_included_in_hse06_ev": 0.56, "bonds_of_the_added_Re": "O at 1.81, O at 1.82, O at 1.83, O at 1.84 Å", "atoms_with_most_spin": [{"atom": "Re108", "spin": 1.35}, {"atom": "O62", "spin": 0.19, "from_the_added_atom_angstrom": 1.8, "bonds": "Si at 1.65, Re at 1.83 Å"}, {"atom": "O68", "spin": 0.14, "from_the_added_atom_angstrom": 1.8, "bonds": "Si at 1.65, Re at 1.81 Å"}, {"atom": "O49", "spin": 0.13, "from_the_added_atom_angstrom": 1.8, "bonds": "Si at 1.68, Re at 1.82 Å"}], "unpaired_electrons_tried_in_either_method": [0, 2], "starts": {"HSE06": 1, "r²SCAN": 12}, "largest_force_ev_per_angstrom": 0.026, "relaxed_positions_of_atoms_that_moved_over_0.15_angstrom": {"O2": [2.04, 6.15, 9.62], "O9": [1.28, 2.46, 5.44], "O15": [2.11, 3.66, 10.0], "O17": [9.39, 1.92, 11.33], "O19": [1.99, 5.26, 0.1], "O30": [3.15, 6.11, 2.25], "O33": [11.31, 5.24, 10.87], "O43": [2.83, 7.3, 4.58], "O49": [2.46, 4.26, 7.01], "O62": [2.35, 7.27, 7.17], "O66": [1.93, 1.46, 8.6], "Si90": [2.47, 3.52, 5.5], "Si103": [1.53, 5.0, 10.69], "Re108": [2.85, 5.72, 8.02]}}, {"charge": "0", "unpaired_electrons": 1, "carriers": "on or beside the defect", "lowest_of_the_charges_tried_at_fermi_levels": "above 3.77 eV and below 5.71 eV", "formation_energy_in_r2scan_ev": 7.36, "bonds_of_the_added_Re": "O at 1.86, O at 1.86, O at 1.89, O at 1.91 Å", "atoms_with_most_spin": [{"atom": "Re108", "spin": 0.74}], "other_minima": [{"uncorrected_energy_over_this_in_hse06_ev": 0.03, "unpaired_electrons": 3}, {"uncorrected_energy_over_this_in_hse06_ev": 0.06, "unpaired_electrons": 3}], "unpaired_electrons_tried_in_either_method": [1, 3], "starts": {"HSE06": 3, "r²SCAN": 16}, "largest_force_ev_per_angstrom": 0.016, "relaxed_positions_of_atoms_that_moved_over_0.15_angstrom": {"O2": [1.98, 6.07, 9.52], "O7": [0.56, 7.2, 5.52], "O19": [2.06, 5.34, 0.11], "O27": [7.64, 8.52, 4.86], "O30": [3.05, 6.17, 2.41], "O32": [3.01, 11.24, 7.56], "O33": [11.34, 5.26, 10.95], "O43": [3.01, 7.31, 4.81], "O45": [9.43, 6.76, 5.71], "O49": [2.66, 4.14, 7.18], "O62": [2.49, 7.52, 7.44], "O66": [1.89, 1.48, 8.63], "O68": [4.8, 6.23, 7.63], "O71": [7.21, 7.03, 7.12], "Si77": [1.92, 6.4, 1.31], "Si83": [1.98, 7.86, 5.95], "Si100": [3.23, 5.93, 3.99], "Si103": [1.57, 5.03, 10.69], "Si106": [7.86, 7.1, 5.64], "Si107": [6.32, 6.16, 8.16], "Re108": [3.03, 5.77, 7.99]}}, {"charge": "−1", "unpaired_electrons": 4, "carriers": "on or beside the defect", "lowest_of_the_charges_tried_at_fermi_levels": "above 5.71 eV", "formation_energy_in_r2scan_ev": 12.31, "correction_included_in_hse06_ev": 0.26, "bonds_of_the_added_Re": "O at 1.98, O at 1.99, O at 1.99, O at 2.04 Å", "atoms_with_most_spin": [{"atom": "Re108", "spin": 3.12}, {"atom": "O68", "spin": 0.19, "from_the_added_atom_angstrom": 2.0, "bonds": "Si at 1.58, Re at 1.98 Å"}, {"atom": "O62", "spin": 0.19, "from_the_added_atom_angstrom": 2.0, "bonds": "Si at 1.60, Re at 1.99 Å"}, {"atom": "O49", "spin": 0.19, "from_the_added_atom_angstrom": 2.0, "bonds": "Si at 1.59, Re at 2.04 Å"}], "other_minima": [{"uncorrected_energy_over_this_in_hse06_ev": 0.12, "unpaired_electrons": 2}, {"uncorrected_energy_over_this_in_hse06_ev": 0.22, "unpaired_electrons": 4}, {"uncorrected_energy_over_this_in_hse06_ev": 0.45, "unpaired_electrons": 0}], "unpaired_electrons_tried_in_either_method": [0, 2, 4], "starts": {"HSE06": 4, "r²SCAN": 25}, "largest_force_ev_per_angstrom": 0.028, "relaxed_positions_of_atoms_that_moved_over_0.15_angstrom": {"O1": [6.44, 6.75, 9.58], "O2": [1.92, 6.07, 9.71], "O6": [7.24, 5.96, 4.68], "O7": [0.64, 7.28, 5.54], "O14": [0.45, 6.2, 2.21], "O15": [2.03, 3.54, 10.32], "O19": [1.95, 5.25, 0.24], "O21": [5.13, 0.59, 4.82], "O27": [7.7, 8.51, 4.79], "O28": [10.26, 8.47, 2.7], "O30": [2.96, 6.14, 2.53], "O31": [2.75, -0.28, 10.34], "O33": [11.25, 5.2, 11.04], "O42": [5.97, 10.24, 3.88], "O43": [3.08, 7.39, 4.86], "O45": [9.52, 6.8, 5.63], "O47": [2.35, 4.82, 4.82], "O49": [2.7, 4.03, 7.37], "O50": [1.67, 12.05, 5.48], "O51": [7.51, 9.23, 2.14], "O58": [3.97, 10.55, 5.47], "O62": [2.53, 7.74, 7.5], "O64": [1.68, 9.53, 5.86], "O66": [1.84, 1.46, 8.67], "O68": [4.87, 6.18, 7.37], "O71": [7.33, 7.01, 7.07], "Si77": [1.86, 6.36, 1.4], "Si83": [2.04, 7.96, 5.99], "Si84": [2.54, 10.85, 6.12], "Si85": [10.76, 7.18, 6.57], "Si90": [2.6, 3.57, 5.84], "Si100": [3.24, 5.96, 4.11], "Si103": [1.5, 4.99, 10.79], "Si106": [7.93, 7.1, 5.58], "Si107": [6.31, 6.14, 8.02], "Re108": [3.04, 5.91, 8.07]}}], "notes_on_the_results": {"warnings": ["HSE06 often shares a hole between two O in silica, as at five of our six sites of Al there, where spin resonance finds it on one."]}}